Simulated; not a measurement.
{"formula": "La2Rh4SnP3", "space_group": "P-4m2", "property": "orbital make-up of the electronic states", "method": {"name": "r²SCAN, with Löwdin's projections of the states", "program": "our DFT code", "known_error": "In our tests on 61 crystals, our DFT code and VASP agreed within 0.05 eV on a centre and 1 point on a share nine times in ten, but another choice of orbitals often changes a share by 10 to 60% of itself, and typically moves a centre by 0.1 eV, or by 0.3 for an early metal's d and 0.7 for a metal's p."}, "notes": ["Our DFT code projects the states on free atoms' orbitals, made orthogonal by Löwdin's method, and our own script averages over energy, so counts and shares are approximate.", "A shell's centre is the mean energy of the middle 80% of its filled states, over all its element's atoms, and its marks are the means around their 10% and 90% points. Its count includes its share of the bonds, so a formally empty shell has one too.", "Energies are from the Fermi level, and states are counted down to −12 eV, or −17 for La 5d, Sn 5s, Sn 5p and P 3p. A shell may have gaps between its marks, so its centre is a mean and needn't be a level. Weight in a distant band can pull a mark far out, and the centre too.", "Densities of states are of both spins, and are converged to about 5%, except beside narrow peaks and in dips. Those at the Fermi level are averaged over about 0.1 eV, so beside a steep edge they take in its tail.", "The rest of the states lies in shells that aren't named, such as most elements' outer s, or in no orbital, as between the atoms. Most metals' empty p shells aren't projected on, so their neighbours' counts and shares take in part of that weight.", "The d shell of La is wide enough to take in part of the neighbours' states, so its weight in the filled states and at the Fermi level can be too high.", "The f shell of La is empty in the free atom, so its count is mixed in from other states, and its weight in the filled states and at the Fermi level depends much on the projection.", "These states are calculated without spin–orbit coupling, which would split Sn 5p."], "values": {"filled_shells": {"La 5d": {"electrons_per_atom": 2.2, "centre_eV": -2.9, "lower_mark_eV": null, "upper_mark_eV": -0.4}, "La 4f": {"electrons_per_atom": 0.2, "centre_eV": -2.15, "lower_mark_eV": -5.4, "upper_mark_eV": -0.3}, "Rh 4d": {"electrons_per_atom": 8.3, "centre_eV": -3.0, "lower_mark_eV": -5.4, "upper_mark_eV": -1.2}, "Sn 5s": {"electrons_per_atom": 1.3, "centre_eV": -7.87, "lower_mark_eV": -10.5, "upper_mark_eV": -2.0}, "Sn 5p": {"electrons_per_atom": 2.4, "centre_eV": -3.85, "lower_mark_eV": null, "upper_mark_eV": -0.6}, "P 3p": {"electrons_per_atom": 3.5, "centre_eV": -4.47, "lower_mark_eV": -6.3, "upper_mark_eV": -1.1}}, "states_at_the_fermi_level_per_eV_per_atom": 0.69, "mean_states_per_eV_per_atom_in_ranges_from_the_fermi_level": {"−1.5 to 0 eV": 0.58, "−0.3 to 0 eV": 0.58, "0 to 0.3 eV": 0.72, "0 to 1.5 eV": 0.45}, "shares_at_the_fermi_level_percent": {"Rh 4d": 44, "La 5d": 20, "P 3p": 19, "Sn 5p": 5, "La 4f": 3, "Sn 5s": 2, "the rest": 7}, "states_at_the_fermi_level_per_eV_per_atom_of_its_element": {"La 5d": 0.7, "La 4f": 0.11, "Rh 4d": 0.77, "Sn 5s": 0.12, "Sn 5p": 0.36, "P 3p": 0.43}}, "structure": {"cell": {"a": 4.158, "c": 10.419}, "sites": [["La", "2g", 0, 0.5, 0.2407], ["Rh", "1a", 0, 0, 0], ["Rh", "1b", 0.5, 0.5, 0], ["Rh", "2g", 0, 0.5, 0.6488], ["Sn", "1c", 0.5, 0.5, 0.5], ["P", "1d", 0, 0, 0.5], ["P", "2g", 0, 0.5, 0.8724]], "relaxed_in": "r²SCAN", "starting_structure": "a calculated one from the Alexandria database"}, "ground_state": {"method": "r²SCAN", "program": "our DFT code", "energy_above_hull_meV_per_atom": 113, "magnetic_order": "none"}, "notes_on_the_results": {"notes": ["Part of La 5d lies far down, among the s bands, which pull its lower mark down to −8.5 eV, so that isn't given as a value.", "Part of Sn 5p lies far down, among the s bands, which pull its lower mark down to −9.1 eV, so that isn't given as a value.", "Within 1.5 eV of the Fermi level the density of states, per eV and atom and averaged over about 0.1 eV, is highest (0.74) at −1.20 eV. Within 1.5 eV of the Fermi level it is lowest (0.19) at the upper end of that range."]}, "run_times": {"this_property": ["Our DFT code, r²SCAN single point with density of states (10 atoms, 324 k-points, 1,792-point k-mesh for the density of states): 23 s on 16 vCPUs (AMD EPYC)."]}}